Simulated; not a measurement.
{"formula": "Eu5Pb3", "space_group": "I4/mcm", "property": "orbital make-up of the electronic states", "method": {"name": "r²SCAN, with Löwdin's projections of the states", "program": "our DFT code", "known_error": "In our tests on 61 crystals, our DFT code and VASP agreed within 0.05 eV on a centre and 1 point on a share nine times in ten, but another choice of orbitals often changes a share by 10 to 60% of itself, and typically moves a centre by 0.1 eV, or by 0.3 for an early metal's d and 0.7 for a metal's p."}, "notes": ["Our DFT code projects the states on free atoms' orbitals, made orthogonal by Löwdin's method, and our own script averages over energy, so counts and shares are approximate.", "A shell's centre is the mean energy of the middle 80% of its filled states, over all its element's atoms, and its marks are the means around their 10% and 90% points. Its count includes its share of the bonds, so a formally empty shell has one too.", "Energies are from the Fermi level, and states are counted down to −12 eV, or −17 for Eu 5d, Pb 6s and Pb 6p. A shell may have gaps between its marks, so its centre is a mean and needn't be a level. Weight in a distant band can pull a mark far out, and the centre too.", "Densities of states are of both spins, and are converged to about 5%, except beside narrow peaks and in dips. Those at the Fermi level are averaged over about 0.1 eV, so beside a steep edge they take in its tail.", "The rest of the states lies in shells that aren't named, such as most elements' outer s, or in no orbital, as between the atoms. Most metals' empty p shells aren't projected on, so their neighbours' counts and shares take in part of that weight.", "The d shell of Eu is wide enough to take in part of the neighbours' states, so its weight in the filled states and at the Fermi level can be too high.", "These states are calculated without spin–orbit coupling, which would split Eu 4f and Pb 6p.", "The remaining notes are on the crystal's structure and ground state.", "r²SCAN puts Eu's filled 4f levels too high, which narrows the gap of a compound of divalent Eu or closes it, and its volume can be 5% too small.", "r²SCAN can choose the wrong magnetic order in a metal."], "caution": "The crystal's structure or ground state is in some doubt; see the notes after the results.", "structure": {"cell": {"a": 12.92, "c": 6.461}, "sites": [["Eu", "4b", 0, 0.5, 0.25], ["Eu", "16k", 0.0848, 0.2175, 0], ["Pb", "4a", 0, 0, 0.25], ["Pb", "8h", 0.1585, 0.6585, 0]], "relaxed_in": "r²SCAN", "starting_structure": "a measured one from the Crystallography Open Database"}, "values": {"filled_shells": {"Eu 5d": {"electrons_per_atom": 1.4, "centre_eV": -1.73, "lower_mark_eV": -7.5, "upper_mark_eV": -0.2}, "Eu 4f": {"electrons_per_atom": 6.8, "centre_eV": -0.3, "lower_mark_eV": -0.5, "upper_mark_eV": -0.2}, "Pb 6s": {"electrons_per_atom": 1.4, "centre_eV": -8.07, "lower_mark_eV": -8.9, "upper_mark_eV": -6.8}, "Pb 6p": {"electrons_per_atom": 2.9, "centre_eV": -1.25, "lower_mark_eV": -2.6, "upper_mark_eV": -0.3}}, "states_at_the_fermi_level_per_eV_per_atom": null, "mean_states_per_eV_per_atom_in_ranges_from_the_fermi_level": {"−1.5 to 0 eV": 3.78, "−0.3 to 0 eV": 9.02, "0 to 0.3 eV": 0.5, "0 to 1.5 eV": 0.58}, "shares_at_the_fermi_level_percent": {"Eu 4f": 57, "Pb 6p": 22, "Eu 5d": 19, "the rest": 2}, "states_at_the_fermi_level_per_eV_per_atom_of_its_element": null}, "ground_state": {"method": "r²SCAN", "program": "our DFT code", "energy_above_hull_meV_per_atom": 0, "magnetic_order": "antiferromagnetic"}, "notes_on_the_results": {"notes": ["No value is given for the states at the Fermi level, since the states vary too steeply with energy there for an average to describe them.", "Within 1.5 eV of the Fermi level the density of states, per eV and atom and averaged over about 0.1 eV, is highest (15.17) at −0.30 eV. It stays above half of that from −0.38 to −0.18 eV. Within 1.5 eV of the Fermi level it is lowest (0.28) at +0.70 eV.", "The remaining notes are on the crystal's structure and ground state.", "Learned potentials relaxed some other structures of this formula and put them higher, and DFT didn't calculate them, so one may still be lower."]}, "run_times": {"this_property": ["Our DFT code, r²SCAN single point with density of states (32 atoms, 54 k-points, 250-point k-mesh for the density of states, spin-polarised): 5.0 min on 16 vCPUs (AMD EPYC)."]}}